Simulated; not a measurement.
{"formula": "WMo3", "space_group": "Immm", "property": "surface energy and work function", "of": {"face": "(0 1 1)", "terminations": ["Mo, with Mo at 1.00 Å and W at 2.00 Å beneath it as cut", "Mo, with W at 1.00 Å beneath it as cut"]}, "method": {"name": "r²SCAN on a slab", "program": "dft", "known_error": "In our r²SCAN tests, work functions were 0.2 eV too low on average and up to 0.7 (37 faces of 16 crystals), and five elements' mean surface energies within 21% of measurement; compounds' are untested."}, "notes": ["The surface stress is rough: in our test on one face of a metal, it went from 0.8 to 1.9 N/m with the mesh and the thickness.", "The cut breaks 38.1 Mo–Mo (2.73 to 3.16 Å) and 25.4 W–Mo (2.73 to 3.16 Å) bonds per nm², for the two new faces together.", "The slab's two sides differ, so its energy and stress are their means, and any pair of numbers is in the order of the terminations.", "The slab is bare and stoichiometric. A learned potential (PET-OMat) chose its cut and starting positions, from which r²SCAN relaxed it, with its middle held. A reconstruction may have been missed, and no other thickness was tried.", "The values leave out spin–orbit coupling."], "values": {"mean_surface_energy_J_per_m2": 3.48, "work_function_eV": [3.81, 3.82], "mean_tensile_surface_stress_averaged_over_directions_N_per_m": 3.1, "outer_atoms_move_out_from_slab_middle_A": [{"Mo": -0.2}, {"Mo": -0.19}]}, "structure": {"cell": {"a": 3.155, "b": 4.463, "c": 8.927}, "sites": [["W", "2a", 0, 0, 0], ["Mo", "2c", 0.5, 0.5, 0], ["Mo", "4j", 0.5, 0, 0.25]], "relaxed_in": "r²SCAN", "starting_structure": "a calculated one from the Alexandria database", "slab": {"atoms": 16, "thickness_A": 16.0, "surface_cell": {"a": 3.16, "b": 5.23, "gamma": 72.5}}}, "ground_state": {"method": "r²SCAN", "program": "dft", "energy_above_hull_meV_per_atom": 2, "magnetic_order": "none"}, "notes_on_the_results": {"notes": ["Another cut of this face gives 3.52 J/m²."]}, "run_times": {"this_property": ["The learned potential PET-OMat, first guess at the structure, which DFT may not use (4 atoms): 11 s on 4 vCPUs (AMD EPYC).", "The learned potential PET-OMat, screening and relaxations of candidate slabs, 4 runs (at most 112 atoms): from 24 s (1 face) to 98 s (13 faces) on 16 vCPUs (AMD EPYC), summing to 3.0 min.", "r²SCAN relaxation in a fixed cell, 5 runs (cell with vacuum): from 17 s (12 atoms, 108 k-points, 5 steps) to 70 s (32 atoms, 42 k-points, 6 steps) on 16 vCPUs (AMD EPYC), summing to 3.6 min.", "r²SCAN single point, 6 runs: from 23 s (12 atoms, 234 k-points, cell with vacuum) to 60 s (32 atoms, 99 k-points, cell with vacuum) on 16 vCPUs (AMD EPYC), summing to 3.8 min.", "r²SCAN single point, 3 runs (4 atoms): from 42 s (3,718 k-points) to 65 s (3,510 k-points) on 4 vCPUs, summing to 2.8 min.", "Together these used 3.0 vCPU-hours.", "These runs were for 5 cuts of its faces together."]}}